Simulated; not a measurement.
{"material": "amorphous Ge₄₇Ga₁₉Se₃₄", "nominal_atomic_percent": {"Ga": 19.0, "Ge": 47.0, "Se": 34.0}, "how_its_cells_were_made": "A learned potential (a NEP) cooled 6 melts of about 100 atoms (starting temperature 1200 K) at 0.7 K/ps, under 0.3 GPa, and another, PET-MAD, annealed them. VASP, in r²SCAN+rVV10 without spin, then relaxed each glass's atoms and volume at 0 K. The melts were cooled under a load, which was chosen to bring six trial glasses near their measured densities. So fast a quench leaves more disorder than a real glass has, and the composition may really crystallise or unmix.", "cell": "Number 6 of 6. One cell's values scatter about the glass's.", "atoms_in_the_cell": {"Ga": 20, "Ge": 48, "Se": 35}, "structure": {"method": "A learned potential's quench, last relaxed in r²SCAN+rVV10 by our DFT code.", "cubic_cell_side_angstrom": 13.601, "positions_angstrom": {"Ga": [[3.56, 9.46, 9.36], [2.26, 6.4, 11.01], [0.04, 13.17, 11.88], [8.38, 10.3, 4.39], [11.45, 3.75, 3.71], [3.15, 12.05, 6.31], [12.44, 6.76, 12.1], [10.46, 0.0, 9.35], [10.99, 11.33, 1.4], [6.48, 9.28, 7.03], [12.22, 6.55, 2.3], [10.85, 0.8, 4.28], [2.22, 8.91, 5.35], [7.32, 13.4, 1.41], [11.9, 10.09, 9.91], [8.94, 8.3, 0.85], [4.16, 5.8, 7.58], [9.62, 5.0, 9.97], [8.64, 4.82, 13.25], [7.66, 1.91, 11.29]], "Ge": [[6.79, 1.92, 8.11], [6.65, 4.87, 1.05], [3.9, 12.9, 10.31], [7.33, 8.6, 10.99], [6.31, 11.78, 4.07], [0.08, 11.9, 4.57], [6.72, 7.37, 1.22], [2.01, 8.82, 11.21], [6.52, 0.6, 3.62], [5.68, 8.06, 3.33], [4.53, 1.04, 8.72], [6.18, 4.01, 3.28], [3.57, 9.26, 3.38], [1.42, 12.7, 9.91], [11.26, 5.76, 6.79], [10.8, 12.42, 7.2], [4.39, 4.52, 0.02], [2.55, 4.9, 9.1], [4.09, 11.52, 2.79], [4.03, 11.63, 0.31], [0.92, 0.78, 8.15], [2.45, 8.15, 1.53], [3.06, 5.76, 1.74], [0.06, 8.6, 1.99], [3.4, 9.31, 13.15], [3.94, 3.0, 10.04], [3.01, 0.79, 6.92], [7.84, 2.63, 4.54], [13.2, 9.07, 11.77], [0.45, 4.93, 7.69], [0.77, 2.95, 11.47], [4.1, 0.25, 12.59], [10.12, 8.43, 9.2], [9.05, 2.61, 6.92], [8.21, 11.76, 12.32], [12.94, 10.26, 0.3], [1.58, 4.16, 5.43], [5.56, 8.17, 12.82], [4.57, 2.14, 3.33], [3.16, 2.63, 12.38], [2.23, 10.07, 7.45], [4.64, 5.9, 3.63], [3.6, 2.7, 5.53], [0.23, 10.9, 8.56], [9.99, 10.25, 6.35], [13.18, 12.65, 6.93], [13.49, 2.87, 8.99], [1.58, 4.15, 2.89]], "Se": [[7.36, 8.06, 5.1], [8.83, 5.16, 7.67], [4.63, 6.1, 11.78], [10.69, 5.99, 4.17], [12.98, 4.2, 1.86], [2.93, 6.32, 5.42], [11.37, 12.24, 11.13], [11.8, 5.96, 9.89], [11.43, 8.26, 7.06], [8.01, 0.13, 9.74], [12.24, 12.94, 2.89], [12.94, 1.66, 12.83], [2.52, 2.1, 2.01], [9.68, 3.17, 11.82], [13.51, 9.43, 4.36], [5.28, 10.97, 10.17], [9.59, 13.09, 0.47], [6.33, 1.27, 13.22], [5.6, 11.54, 6.41], [12.38, 2.33, 5.35], [9.2, 13.44, 5.68], [10.02, 9.49, 2.69], [6.54, 11.17, 0.64], [2.31, 12.71, 4.0], [6.4, 3.55, 9.98], [0.72, 5.21, 12.59], [10.62, 6.41, 0.35], [8.38, 10.25, 8.17], [5.43, 3.93, 6.6], [9.65, 2.38, 2.77], [0.94, 12.03, 0.31], [5.34, 7.75, 8.51], [11.14, 2.28, 8.94], [9.33, 9.5, 12.39], [8.03, 6.21, 11.34]]}}, "density": {"method": "The volume that VASP's r²SCAN+rVV10 gave after the learned potential's quench.", "known_error": "It was about 4% under the measured density in 32 chalcogenide glasses and films.", "g_per_cm3": 5.05}, "thermal_conductivity": {"method": "Calculated by the harmonic theory of Allen and Feldman, in r²SCAN+rVV10 without spin, by our plane-wave PAW DFT code. That relaxed the cell's atoms again at its volume, to 0.003 eV/Å, and found its force constants by perturbation theory, at 420 eV and Γ. They were interpolated to 4×4×4 wavevectors. The long-ranged forces of the Born charges are left out in this cell, where the filled and empty levels at that k-point, which may be a defect's, lie within 0.5 eV, and the levels there are smeared by 0.05 eV. A mode's diffusivity sums its couplings to the others by the heat flux, and we gave that sum's delta function a Gaussian's standard deviation of 0.5 meV, which is four spacings of the lower half of the modes. The modes have Bose–Einstein statistics, and the structure is frozen at every temperature. Anharmonicity, the long free paths of sound waves, any electrons' heat and a film's interfaces are left out.", "known_error": "It usually reads low, and it failed its check on changes. For about 35 chalcogenide glasses and films at room temperature, it gave a median of about 0.75 of the measured value, and 0.6 to 1.15 for eight in ten. Most bulk selenides read about 0.7, as did Ge₂Sb₂Te₅, the best-measured film, while one laboratory's films and two Te-rich glasses mostly read high. It followed the changes among bulk Ge–Ga–Se glasses, but among like tellurides it did worse than assuming none. Other temperatures are unchecked, and many such glasses soften or crystallise below 600 K.", "at_300_k_w_per_m_k": 0.289, "along_x_y_and_z_at_300_k_w_per_m_k": [0.277, 0.301, 0.29], "by_temperature_w_per_m_k": {"100 K": 0.244, "150 K": 0.27, "200 K": 0.28, "250 K": 0.286, "300 K": 0.289, "400 K": 0.292, "500 K": 0.294, "600 K": 0.295}}, "run_times": ["r²SCAN+rVV10 relaxation, perturbation theory and Allen–Feldman sums in our DFT code (103 atoms): 3,140 s on 16 vCPUs (AMD EPYC)."]}